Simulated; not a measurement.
{"material": "amorphous Al₅₄Si₄₆ oxynitride with 49% N", "nominal_atomic_percent": {"Al": 22.6, "N": 28.49, "O": 29.66, "Si": 19.25}, "how_its_cells_were_made": "The learned potential PET-MAD-S 1.6 cooled 6 melts of about 98 atoms (starting temperature 3800 to 4300 K) at 84 to 94 K/ps, with its pressure corrected to DFT's, to 45% of their starting temperature, and then to 300 K in a few ps. VASP, in r²SCAN+rVV10 without spin, then relaxed each glass's atoms and volume at 0 K. Springs kept the hot anions from pairing. So fast a quench leaves more disorder than a real glass has, and the composition may really crystallise or unmix.", "cell": "Number 2 of 6. One cell's values scatter about the glass's.", "atoms_in_the_cell": {"Al": 22, "N": 28, "O": 29, "Si": 19}, "structure": {"method": "A learned potential's quench, last relaxed in r²SCAN+rVV10 by our DFT code.", "cubic_cell_side_angstrom": 10.365, "positions_angstrom": {"Al": [[4.01, 6.3, 2.09], [2.59, 2.58, 8.24], [6.8, 4.78, 1.26], [8.04, 5.11, 9.1], [2.18, 9.78, 8.59], [1.1, 1.9, 1.96], [6.49, 9.09, 6.19], [10.32, 5.58, 4.95], [8.07, 1.39, 9.2], [7.57, 0.06, 3.77], [5.29, 6.1, 9.57], [9.03, 3.78, 3.29], [7.45, 7.58, 0.66], [5.44, 3.31, 9.32], [10.25, 1.12, 7.5], [6.77, 5.92, 3.52], [6.4, 2.45, 3.51], [2.97, 9.61, 1.83], [8.3, 9.02, 8.25], [2.89, 9.55, 4.44], [8.72, 1.37, 1.43], [9.63, 1.33, 4.5]], "N": [[7.17, 4.06, 2.94], [5.03, 4.76, 8.35], [5.25, 5.64, 0.98], [5.04, 8.01, 6.41], [9.92, 10.29, 1.29], [3.03, 7.79, 1.45], [4.02, 10.02, 8.38], [2.99, 4.87, 2.8], [1.45, 5.82, 0.49], [5.73, 0.84, 6.39], [9.33, 9.79, 3.97], [7.0, 1.06, 2.34], [9.37, 7.05, 4.4], [4.68, 2.53, 4.23], [6.47, 3.58, 6.27], [4.19, 9.65, 3.19], [1.18, 8.78, 9.92], [7.75, 1.63, 4.77], [5.14, 6.96, 3.6], [2.34, 0.84, 1.05], [2.42, 8.2, 7.56], [9.5, 10.36, 8.74], [7.94, 6.39, 2.01], [6.39, 8.76, 1.65], [9.77, 2.16, 2.84], [8.29, 8.76, 6.46], [3.76, 2.84, 6.82], [0.04, 5.16, 3.0]], "O": [[3.8, 2.49, 9.63], [4.88, 0.46, 0.61], [6.55, 9.13, 4.34], [1.55, 9.64, 3.18], [1.4, 3.79, 8.74], [8.36, 5.22, 7.43], [10.34, 7.83, 2.05], [4.28, 5.4, 5.74], [7.46, 0.22, 0.03], [4.3, 2.77, 1.71], [7.08, 6.55, 9.59], [1.57, 1.08, 8.21], [1.12, 6.05, 6.11], [2.09, 2.47, 3.3], [6.6, 9.57, 8.13], [6.98, 3.93, 10.06], [3.13, 0.47, 5.55], [1.08, 3.54, 1.03], [0.2, 1.44, 5.88], [2.87, 7.68, 4.97], [9.57, 4.96, 9.86], [6.15, 1.73, 8.85], [0.59, 8.68, 5.79], [9.05, 4.28, 5.12], [4.48, 7.52, 9.14], [8.77, 8.32, 9.96], [8.33, 1.86, 7.45], [8.99, 2.3, 10.36], [7.01, 5.96, 5.23]], "Si": [[1.8, 7.47, 0.41], [6.34, 0.03, 1.14], [0.01, 9.4, 2.64], [9.46, 6.64, 2.77], [3.74, 1.63, 0.69], [4.83, 4.21, 6.78], [4.44, 6.94, 5.24], [4.21, 1.65, 5.65], [7.69, 4.78, 6.06], [1.7, 7.56, 6.24], [4.1, 8.35, 7.83], [5.46, 0.41, 8.09], [3.52, 3.21, 3.13], [0.71, 4.49, 9.98], [5.48, 8.63, 3.11], [7.11, 1.98, 6.3], [9.41, 8.52, 5.24], [1.49, 4.88, 2.01], [10.01, 9.49, 10.15]]}}, "density": {"method": "The volume that VASP's r²SCAN+rVV10 gave after the learned potential's quench.", "known_error": "It was 4% from the measured density (root mean square) in 45 oxide glasses and dense films.", "g_per_cm3": 2.96}, "thermal_conductivity": {"method": "Calculated by the harmonic theory of Allen and Feldman, in r²SCAN+rVV10 without spin, by our plane-wave PAW DFT code. That relaxed the cell's atoms again at its volume, to 0.003 eV/Å, and found its force constants by perturbation theory, at 500 eV and Γ. They were interpolated to 4×4×4 wavevectors, with the long-ranged forces of the Born charges. A mode's diffusivity sums its couplings to the others by the heat flux, and we gave that sum's delta function a Gaussian's standard deviation of 1.7 meV, which is four spacings of the lower half of the modes. The modes have Bose–Einstein statistics, and the structure is frozen at every temperature. Anharmonicity, the long free paths of sound waves, any electrons' heat and a film's interfaces are left out.", "known_error": "It usually reads low, and it failed its check on films. For about 55 bulk oxide glasses at room temperature, it gave a median 0.8 of the measured value, and 0.65 to 1.1 for eight in ten. About a quarter of those were measured as diffusivities, which we multiplied by our own heat capacities. For 19 oxide and nitride films the median was 0.8 too, but that range was 0.5 to 1.6, and it predicted the changes between one laboratory's films no better than assuming none. In–Zn and In–Ga–Zn oxides read 0.45 to 0.75, and no oxide of Hf or Zr could be checked. Other temperatures are nearly unchecked, and the cold values can be much lower still, as Si₃N₄'s was at 100 K.", "cautions": ["Some of these results are doubtful; see the notes after them."], "at_300_k_w_per_m_k": 1.29, "along_x_y_and_z_at_300_k_w_per_m_k": [1.3, 1.18, 1.4], "by_temperature_w_per_m_k": {"100 K": 0.498, "150 K": 0.787, "200 K": 1.01, "250 K": 1.17, "300 K": 1.29, "400 K": 1.45, "500 K": 1.55, "600 K": 1.61}, "notes_on_the_results": {"cautions": ["In this cell, halving or doubling the Gaussian changes the value at 100 K by 11%."]}}, "dielectric_response": {"method": "Perturbation theory in r²SCAN+rVV10 by our DFT code, on a shifted 2×2×2 mesh, with the ions' part from the harmonic modes at Γ. One soft mode can dominate that part in a cell.", "known_error": "These weren't themselves checked against measurements. In 356 oxide cells both constants were a median 2% above those of a method in VASP, whose static constant erred by about 25% against measured oxides. That one was 1.6 to 1.8 times too high for five of nine films with much La or Zr, and only 0.4 to 0.6 of the four highest measured constants, those of Nb₂O₅, SrTa₂O₆, LaLuO₃ and a bismuth borate.", "electronic_dielectric_constant": 3.35, "static_dielectric_constant": 8.34, "mean_born_charges_e": {"Al": 2.74, "N": -2.28, "O": -1.95, "Si": 3.17}}, "run_times": ["r²SCAN+rVV10 relaxation, perturbation theory with a field and Allen–Feldman sums in our DFT code (98 atoms): 372 s on 16 vCPUs (AMD EPYC)."]}